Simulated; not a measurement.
{"formula": "Li2Pt(IO3)6", "space_group": "P3", "property": "point defect", "of": {"defect": "interstitial Li"}, "method": {"name": "HSE06 supercell at one k-point, with the atoms held where r²SCAN left them after a search in PBEsol, and corrected for its size", "program": "VASP 6.6.1, with our DFT code for the band gap and the permittivities, and pydefect 0.10.1 for the correction"}, "notes": ["Charges from +1 to −1 were calculated, in a supercell of 81 atoms whose images lie 10.7 Å apart. There, at one mean-value k-point, away from Γ, VASP relaxed seven defect structures with PBEsol, and then, with r²SCAN, the best at each charge that the defect held. A relaxation stops, often at its first step in the second functional, once it is predicted to gain under 4 meV more in the first or 8 meV in the second, and that gain is counted. One that runs out of steps may have up to 50 meV left. The size correction (after Kumagai and Oba) uses a static permittivity of 7.0 to 9.1 by axis.", "Only its likeliest places were calculated, so a lower one may have been missed. Only the nearest neighbours are listed, so longer bonds may be left out.", "In such a compound of Pt, HSE06's gap may be too wide as well as too narrow, and the levels' depths err with it.", "The remaining notes are on the crystal's structure and ground state.", "In our tests on compounds of Rh, Ir, Pd, Pt or Au with oxygen or a halogen, the gap in r²SCAN was typically 30 to 50% narrower than HSE06's, which may itself be too wide."], "structure": {"cell": {"a": 9.285, "c": 5.289}, "sites": [["Li", "1a", 0, 0, 0], ["Li", "1b", "1/3", "2/3", 0.4549], ["Pt", "1c", "2/3", "1/3", 0.553], ["I", "3d", 0.0072, 0.3612, 0.9132], ["I", "3d", 0.3048, 0.3024, 0.4236], ["O", "3d", 0.057, 0.2149, 0.7768], ["O", "3d", 0.1135, 0.5337, 0.6994], ["O", "3d", 0.1717, 0.7229, 0.2343], ["O", "3d", 0.2189, 0.1233, 0.2195], ["O", "3d", 0.463, 0.2088, 0.7655], ["O", "3d", 0.5294, 0.3875, 0.3231]], "relaxed_in": "r²SCAN", "starting_structure": "a guess, made by putting other elements into another crystal's structure, and relaxing or resizing it with learned potentials"}, "values": {"host_band_gap_eV": 3.54, "stable_charges": [1, 0], "further_charges_may_be_stable": true, "transition_levels": [{"charges": "+1/0", "above_valence_band_eV": 2.48, "below_conduction_band_eV": 1.06}]}, "ground_state": {"method": "r²SCAN", "program": "our DFT code", "energy_above_hull_meV_per_atom": 0, "magnetic_order": "none"}, "notes_on_the_results": {"notes": ["VASP then ran HSE06 on three of the defect's structures and on the perfect cell, with the atoms held. Those are the states that were stable in r²SCAN or might become so, and the hybrid hasn't tested any other charge. The valence-band top is the perfect cell's highest level, moved by r²SCAN's step from its k-point to the true top, and the gap of 3.5 eV is HSE06's by our DFT code. These values leave out spin–orbit coupling, which narrows the ground state's gap by 0.04 eV.", "As the Fermi level rises through the gap, the defect's charge goes from +1 to 0. (+1/0) lies 2.48 eV above the valence-band top and 1.06 eV below the conduction-band bottom. No negative state was found to be stable in the gap (but no starting structure put a second electron into the first one's distortion).", "Counting from the valence-band top, the study from r²SCAN's energies, in the same gap, has (+1/0) at 2.35 eV. That study's energy at a charge of 0 isn't plain r²SCAN's, whose self-interaction tends to spread a carrier. The trapped electron's energy is taken from its orbital, as calculated in the same structure without that carrier.", "At a charge of +1, it has 6 O at 2.09 to 2.26 Å. At a charge of 0, with one unpaired electron and 68% of the atoms' spin on one Pt, it has 6 O at 2.07 to 2.28 Å.", "With self-interaction taken out, the study in r²SCAN traps an electron 1.18 eV from the conduction-band bottom, at a charge of 0. Methods can differ by half an eV or more on such a carrier, even on one structure."], "on_the_method": {"known_error": "This sort of defect wasn't checked systematically, but donors' levels deeper than 0.1 eV were 0.3 eV from measured ones on average, and anion vacancies' 0.5 eV."}}, "run_times": {"this_property": ["Our DFT code, r²SCAN single point (27 atoms, 36 k-points): 47 s on 4 vCPUs (Intel Xeon).", "Our DFT code, HSE06 single point with band energies (27 atoms, 36 k-points, bands at 4 k-points): 3.2 min on 16 vCPUs (AMD EPYC).", "Our DFT code, r²SCAN single point with band energies (27 atoms, 48 k-points, bands at 4 k-points): 47 s on 4 vCPUs (Intel Xeon).", "Our DFT code, r²SCAN DFPT Γ-point phonons, permittivity and Born charges with their ground state (27 atoms, 36 k-points, further k-points of its own for the field's response): 3.4 min on 16 vCPUs (Intel Xeon).", "pydefect, finite-size charge corrections, 13 runs: 2 s each on 4 vCPUs, summing to 26 s.", "Its runs, timed or not, include those on the perfect crystal, and the semilocal search for the defect's structures."]}}